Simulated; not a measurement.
{"material": "amorphous Y₇₆Al₁₆Si₈ oxide", "family": "amorphous high-κ oxides", "design": {"base": "Y", "second": "Al", "second_percent": 16, "third": "Si", "third_percent": 8, "fourth": null, "fourth_percent": 0, "nitrogen": 0}, "nominal_atomic_percent": {"Al": 6.3, "O": 60.63, "Si": 3.15, "Y": 29.92}, "method": "One cell of this glass, which learned potentials quenched from the melt and DFT then relaxed. One cell's values scatter about the glass's. Springs kept the hot anions from pairing. So fast a quench leaves more disorder than a real glass has, and the composition may really crystallise or unmix. VASP then calculated the cells in r²SCAN+rVV10 at one k-point, without spin. A cell counts as relaxed if no force is over 0.15 eV/Å. A learned potential proposes how the ions follow a strain or a field, and directions in which it slides are pinned. That can leave one cell's modulus a fifth too high. The moduli are Voigt's averages, an upper bound. Neighbours are counted within 1.32 times the cation's usual distance to its three nearest anions, and their means are over the cations. The mean bond length averages each kind of bond's median. The formation energy is from the elements' crystals and molecules, whose runs had their own cutoff and k-meshes, with no correction. The electrons' responses are plain r²SCAN's. The spectrum is of independent electrons on a finer mesh, with the empty bands raised by HSE06's shift. Tauc's line is fitted where α is 30,000 to 200,000 per cm, and no gap is given where it ends well below the cells' lowest transitions. The index is at 633 nm, from ε∞ in a finite field, with that spectrum's dispersion.", "check_against_measurements": {"summary": "Against measurements on dense films and bulk glasses of oxides and oxynitrides, this method's mean error, and its root-mean-square error in a change, were: density 1% low and 5% (45 cases); Young's modulus 18% low and 21% (29 cases); index 1% high and 3% (34 cases); dielectric constant κ 3% low and 37% (76 cases); Tauc gap 13% low and 23% (31 cases, and 1 with no value). Over amorphous materials of all sorts, they were 1% high and 2% for 50 bond lengths, and 1% high and 13% for 53 coordination numbers. No formation energy or thermal conductivity was compared.", "properties": {"density": {"bar": "met", "least_change_taken_as_resolved": "12%"}, "Young's modulus": {"bar": "missed, with an error in a change of 21% (23% among films), against a bar of 11% and 64% for predicting no change", "least_change_taken_as_resolved": "26%"}, "refractive index": {"bar": "missed, with an error in a change of 4.1% among films, against a bar of 3.5% and 19% for predicting no change", "least_change_taken_as_resolved": "7%"}, "dielectric constant κ": {"bar": "missed, with an error in a change of 37% (45% among films), against a bar of 15% and 90% for predicting no change", "least_change_taken_as_resolved": "57%"}, "Tauc gap": {"bar": "missed, with an error in a change of 23%, against a bar of 9% and 39% for predicting no change", "least_change_taken_as_resolved": "26%"}, "mean bond length": {"bar": "missed, with an error in a change of 2.7% among films, against a bar of 2% and 22% for predicting no change", "least_change_taken_as_resolved": "4%"}, "mean coordination number": {"bar": "missed, with an error in a change of 13% (15% among films), against a bar of 10% and 69% for predicting no change", "least_change_taken_as_resolved": "17%"}}}, "atoms_in_the_cell": {"Al": 6, "O": 60, "Si": 3, "Y": 30}, "density_g_per_cm3": 4.548, "youngs_modulus_gpa": 98.019, "mean_coordination": 5.641, "mean_bond_length_angstrom": 2.184, "formation_energy_ev_per_atom": -3.663, "static_dielectric_constant": 14.763, "refractive_index": 1.885, "tauc_gap_ev": 5.459, "bulk_modulus_gpa": 96.907, "shear_modulus_gpa": 36.81, "electronic_dielectric_constant": 3.463, "hse06_gap_between_levels_at_gamma_ev": 4.858, "failures": [], "structure_from_the_learned_potential": {"cubic_cell_side_angstrom": 11.246, "positions_angstrom": {"Al": [[2.553, 4.577, 9.237], [6.588, 9.922, 6.384], [0.013, 11.12, 4.722], [8.195, 8.149, 7.935], [4.832, 9.461, 8.521], [3.011, 10.619, 6.066]], "O": [[4.729, 10.655, 10.052], [9.24, 6.043, 2.453], [4.076, 5.035, 10.014], [3.539, 3.425, 4.502], [11.164, 1.616, 4.568], [5.203, 7.456, 2.676], [4.733, 4.422, 7.027], [2.452, 7.641, 0.474], [8.593, 0.731, 3.369], [8.917, 3.596, 1.387], [0.086, 2.613, 10.808], [8.721, 6.501, 7.612], [3.483, 10.229, 7.69], [10.41, 4.405, 8.626], [0.719, 5.568, 5.757], [6.522, 5.463, 9.222], [4.243, 8.002, 9.359], [3.419, 6.681, 5.775], [6.535, 10.134, 8.214], [8.021, 8.787, 6.278], [8.724, 6.023, 10.643], [8.118, 0.102, 10.25], [3.676, 0.987, 5.921], [7.146, 0.404, 6.134], [2.522, 10.69, 1.036], [0.944, 8.392, 7.66], [9.999, 0.841, 1.111], [6.346, 6.724, 0.337], [3.788, 4.638, 1.754], [3.395, 2.103, 10.706], [9.845, 1.163, 7.587], [5.915, 9.834, 4.748], [9.336, 3.86, 3.927], [2.206, 3.167, 8.16], [9.936, 10.292, 5.564], [7.713, 2.847, 9.785], [11.111, 9.513, 0.53], [1.072, 0.367, 9.157], [7.635, 2.986, 6.862], [11.203, 6.864, 9.882], [1.502, 4.849, 10.571], [4.408, 1.25, 2.884], [5.476, 8.332, 6.935], [8.61, 8.749, 3.711], [1.471, 1.82, 2.061], [6.548, 2.413, 4.321], [1.22, 7.361, 3.413], [7.371, 7.94, 9.526], [6.985, 4.973, 2.812], [2.377, 5.966, 8.166], [6.481, 11.087, 1.345], [8.255, 8.782, 0.901], [3.06, 9.399, 4.797], [5.364, 1.865, 8.417], [5.911, 2.575, 0.824], [1.244, 10.853, 5.963], [0.345, 4.429, 1.985], [0.184, 10.278, 3.227], [10.364, 7.666, 5.458], [9.555, 9.074, 8.579]], "Si": [[8.538, 4.56, 2.66], [9.271, 8.823, 5.184], [7.226, 6.478, 10.276]], "Y": [[6.756, 9.869, 10.75], [4.729, 6.406, 7.914], [9.768, 8.248, 10.598], [11.067, 10.4, 7.722], [5.447, 2.528, 6.239], [2.022, 7.696, 9.588], [0.108, 2.421, 8.667], [10.625, 2.402, 2.523], [4.203, 6.501, 0.838], [6.403, 0.321, 3.58], [1.564, 8.973, 1.935], [8.262, 4.424, 8.27], [7.362, 7.315, 2.299], [2.606, 1.594, 3.99], [1.541, 7.885, 5.512], [5.477, 3.362, 10.07], [4.74, 8.048, 4.704], [11.091, 5.783, 3.69], [7.969, 1.711, 0.469], [7.618, 1.009, 8.317], [0.744, 0.46, 0.195], [10.621, 4.801, 11.022], [5.285, 3.472, 2.821], [9.467, 10.25, 2.153], [8.737, 1.885, 5.289], [2.705, 4.646, 6.138], [10.919, 6.421, 7.634], [3.365, 0.999, 8.754], [4.352, 0.56, 0.774], [2.157, 3.547, 0.899]]}}, "structure_relaxed_by_dft": {"cubic_cell_side_angstrom": 11.225, "positions_angstrom": {"Al": [[2.54, 4.579, 9.22], [6.558, 9.887, 6.363], [0.004, 11.12, 4.718], [8.196, 8.129, 7.911], [4.824, 9.434, 8.507], [3.0, 10.587, 6.08]], "O": [[4.72, 10.638, 10.036], [9.215, 6.046, 2.433], [4.068, 5.037, 9.973], [3.529, 3.385, 4.499], [11.099, 1.635, 4.582], [5.17, 7.48, 2.63], [4.729, 4.406, 7.012], [2.437, 7.645, 0.454], [8.595, 0.737, 3.355], [8.878, 3.586, 1.392], [0.084, 2.613, 10.807], [8.709, 6.48, 7.604], [3.437, 10.184, 7.711], [10.399, 4.389, 8.615], [0.721, 5.547, 5.747], [6.509, 5.447, 9.202], [4.267, 7.977, 9.378], [3.417, 6.65, 5.763], [6.522, 10.109, 8.198], [7.997, 8.757, 6.261], [8.715, 5.998, 10.617], [8.099, 0.079, 10.229], [3.718, 0.948, 5.914], [7.117, 0.39, 6.103], [2.536, 10.683, 1.061], [0.941, 8.386, 7.617], [9.985, 0.844, 1.1], [6.34, 6.725, 0.332], [3.8, 4.638, 1.732], [3.379, 2.101, 10.694], [9.83, 1.16, 7.583], [5.91, 9.787, 4.714], [9.307, 3.874, 3.926], [2.211, 3.165, 8.143], [9.941, 10.245, 5.556], [7.699, 2.835, 9.771], [11.101, 9.506, 0.522], [1.075, 0.369, 9.156], [7.614, 2.966, 6.86], [11.2, 6.862, 9.859], [1.497, 4.835, 10.556], [4.415, 1.244, 2.886], [5.431, 8.34, 6.917], [8.593, 8.745, 3.691], [1.468, 1.823, 2.082], [6.557, 2.418, 4.309], [1.2, 7.345, 3.399], [7.377, 7.928, 9.499], [6.95, 4.984, 2.816], [2.355, 5.968, 8.148], [6.487, 11.059, 1.348], [8.25, 8.768, 0.891], [3.035, 9.376, 4.801], [5.356, 1.856, 8.409], [5.896, 2.559, 0.826], [1.254, 10.902, 5.949], [0.333, 4.427, 1.986], [0.202, 10.3, 3.213], [10.328, 7.618, 5.431], [9.556, 9.055, 8.544]], "Si": [[8.504, 4.567, 2.655], [9.248, 8.793, 5.17], [7.22, 6.466, 10.249]], "Y": [[6.732, 9.828, 10.735], [4.714, 6.389, 7.893], [9.759, 8.242, 10.567], [11.054, 10.4, 7.703], [5.437, 2.51, 6.228], [2.021, 7.732, 9.55], [0.116, 2.414, 8.66], [10.593, 2.397, 2.531], [4.192, 6.505, 0.797], [6.407, 0.317, 3.588], [1.568, 8.957, 1.933], [8.25, 4.404, 8.262], [7.338, 7.321, 2.29], [2.612, 1.541, 3.986], [1.531, 7.848, 5.493], [5.467, 3.359, 10.05], [4.715, 8.02, 4.672], [11.043, 5.769, 3.703], [7.954, 1.695, 0.47], [7.603, 1.0, 8.298], [0.758, 0.471, 0.211], [10.601, 4.79, 11.019], [5.269, 3.465, 2.82], [9.454, 10.235, 2.14], [8.718, 1.908, 5.273], [2.696, 4.616, 6.128], [10.906, 6.397, 7.632], [3.356, 0.992, 8.751], [4.366, 0.567, 0.774], [2.15, 3.552, 0.913]]}}, "run_times": ["melt and quench on the learned potential PET-MAD-S 1.6 (with VASP's single points, to correct its pressure), 6 runs (99 to 102 atoms): 6,520 to 7,647 s each on 4 vCPUs (AMD EPYC).", "r²SCAN+rVV10 relaxation in VASP, 6 runs (99 to 102 atoms): 320 to 2,005 s each on 16 vCPUs (AMD EPYC).", "r²SCAN response to a field in VASP, 4 runs (99 atoms): 2,064 to 2,628 s each on 16 vCPUs (AMD EPYC).", "r²SCAN+rVV10 force constants in VASP, 4 runs (99 atoms): 534 to 744 s each on 16 vCPUs (AMD EPYC).", "r²SCAN+rVV10 elastic constants in VASP, 6 runs (99 to 102 atoms): 775 to 1,832 s each on 16 vCPUs (AMD EPYC).", "HSE06 levels in VASP, 4 runs (99 atoms): 377 to 433 s each on 16 vCPUs (AMD EPYC).", "r²SCAN optical spectrum in VASP, 4 runs (99 atoms): 606 to 1,075 s each on 16 vCPUs (AMD EPYC, Intel Xeon)."]}